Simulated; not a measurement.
{"fragment": "Ir(cod)", "formula": "IrC8H12", "abbreviations": {"cod": "1,5-cyclooctadiene, C8H12"}, "face": "IrAl(110)", "about": "Part of a network of reactions for the thermal atomic layer deposition of IrAl on itself. The slab was cut from the crystal at rev-vdW-DF2's lattice (a = 3.006 Å), and is 6.5 Å thick, with its lowest 50% of atoms held and Al and Ir outermost. In rev-vdW-DF2 it had the lowest surface energy, by only 1 to 3%, of 8 endings of 5 low-index faces that aren't polar, each in its smallest cell, at chemical potentials midway between those of the film's equilibria with its two neighbouring solids. In rev-vdW-DF2's tests of this slab with Cl, CO and an adatom, a finer k-mesh than the energies' moved an energy of adsorption by up to 0.04 eV (2.2%), a wider cell (where the site was the same) by 0.02 eV (1.0%), and more held layers by 0.08 eV (4.1%), where the percentages are of those energies' mean size.", "method": "Plane-wave PAW DFT. rev-vdW-DF2 made the structures and vibrations, from starts that learned potentials proposed, and r²SCAN+rVV10, optB88-vdW and RPBE are single points on those structures. optB88-vdW is close kin to rev-vdW-DF2, so their agreement shows little, and RPBE has no dispersion, so it binds large fragments too weakly. A star marks what is adsorbed. Each fragment is alone in its cell on a clean face, where a film that grows is crowded and rough. Energies are electronic, with no zero-point energy unless they say so. The slab is Al32Ir32, with its lowest 32 atoms held, in a cell of 1.02 nm² by 25 Å, with a dipole correction. Its k-mesh is 2×2 shifted for structures and 3×3 for energies, which are extrapolated from a Gaussian smearing of 0.2 eV. Each energy had a search for lower electronic states. rev-vdW-DF2's also tested for a magnet, and the other methods have spin only where it found one. Free molecules and solids were relaxed in rev-vdW-DF2 too, in cells and meshes of their own, and each method has one cutoff for them and the slab. Atoms count as bonded within 1.22 times the sum of their covalent radii plus 0.1 Å, and hollows of different stacking aren't told apart. Wavenumbers are with the slab held still, so by the reduced mass the stretch of a bond to one of its atoms is too low, by up to about half where that atom is much the lighter.", "search": "The learned potential PET-MAD relaxed 112 starts, which were made by docking it at random sites. It then tried 96 changes to the lowest. Another learned potential relaxed 144 more starts. DFT relaxed 2 of the proposed structures.", "known_errors": ["Against 9 binding energies of H, O and small molecules on Ru, Rh and Ir, derived from measurements, the mean absolute error was 0.33 eV (29% of the mean size) in rev-vdW-DF2, 0.49 (43%) in r²SCAN+rVV10, 0.33 (29%) in optB88-vdW and 0.29 (25%) in RPBE. In rev-vdW-DF2, all of them were too strong. RPBE's error is mostly that of NH₃ and two alkanes, which it binds too weakly or not at all. In rev-vdW-DF2, 7 differences between them of over 0.2 eV (0.61 on average) were 25% off, and 100% had the right sign. So rev-vdW-DF2 missed our pass mark (0.2 eV and 25%, with differences under 50% off and 85% right in sign). Trends between faces are barely tested. No measured case had a halogen, a precursor or a large ligand, or was on Mo or a compound.", "In all 26 whole reactions that were checked against tabulated enthalpies (of metal halides, carbonyls and RuO₄), all four methods put the way from the gaseous precursor to the film too far uphill, by a mean 1.6 to 1.9 eV a molecule (47% to 57% of the mean size). Their spread doesn't show this error, and how it's shared among the steps is unknown.", "A random 75 early fragments were searched again, about three times as hard and from another seed. In rev-vdW-DF2 that found a state over 0.1 eV lower (3% of a mean formation energy) in 6 of them, by at most 0.8 eV. The larger ones among them had had about 50 to 65 starts on PET-MAD, where later ones have 112."], "first_starts_that_became_something_else_on_PET-MAD": {"Ir([CH]1[CH2][CH2][CH]2[CH][CH2][CH2][CH]12)*": 8, "IrH(cyclo[CH2CH2CHCHCH2CHCHCH])*": 3, "Ir(cyclo[CH2CH2CHCHCH2CHCHCH])* + H*": 2, "IrH2(cyclo[CCCH2CH2CHCHCH2CH2])*": 1, "others": 2}, "formation_energy_eV": {"reaction": "Ir(solid) + 8 CH4(g) → Ir(cod)* + 10 H2(g)", "rev-vdW-DF2": 6.75, "r²SCAN+rVV10": 7.53, "optB88-vdW": 6.63, "RPBE": 8.92, "range": "2.29 eV, 31% of their mean size (0.90 eV without RPBE)", "signs": "agree"}, "in_rev-vdW-DF2": {"bonded": "Ir to 2 Al and 2 Ir", "bonds_to_the_slab_Å": {"Ir1–Al(s)": [2.43, 2.43], "Ir1–Ir(s)": [2.81, 2.81]}, "own_bonds_Å": {"Ir1–C2": 2.2, "Ir1–C4": 2.22, "C2–C4": 1.41, "C4–C6": 1.52, "C6–C9": 1.54, "Ir1–C12": 2.2, "C9–C12": 1.51, "Ir1–C14": 2.22, "C12–C14": 1.41, "C14–C16": 1.52, "C2–C19": 1.51, "C16–C19": 1.54}, "bader_charge_e": -0.63, "bader_charges_e": {"Ir1": -0.6, "C2": -0.08, "C4": -0.09, "C6": 0.05, "C9": 0.05, "C12": -0.08, "C14": -0.09, "C16": 0.05, "C19": 0.05}, "work_function_eV": {"clean": 5.22, "with_it": 4.28}, "d_band_centre_of_the_bonded_atoms_when_clean_eV": -1.69, "largest_move_of_a_slab_atom_Å": 0.18, "wavenumbers_cm-1": "27 49 50 83 97 103 166 169 226 237 300 320 352 418 447 483 526 663 672 758 763 812 812 832 848 870 930 950 966 971 991 1053 1073 1141 1156 1167 1204 1211 1222 1284 1289 1319 1322 1354 1358 1413 1417 1435 1462 1467 1473 2893 2895 2945 2948 2952 2956 2983 2991 3026 3028 3038 3039", "poses_and_their_eV_above_it_on_the_structures_mesh": [["Ir to 2 Al and 2 Ir", 0.0], ["Ir to 2 Al and 2 Ir", 0.13]], "structure_Å": "Ir1 0.00 0.00 1.72; C2 -1.64 0.26 3.16; H3 -2.56 0.45 2.60; C4 -0.75 1.33 3.32; H5 -1.03 2.27 2.83; C6 0.26 1.47 4.45; H7 -0.13 0.97 5.35; H8 0.36 2.53 4.70; C9 1.65 0.92 4.08; H10 2.23 0.70 4.99; H11 2.22 1.70 3.54; C12 1.62 -0.30 3.18; H13 2.55 -0.48 2.63; C14 0.72 -1.38 3.30; H15 1.02 -2.30 2.79; C16 -0.31 -1.55 4.40; H17 0.06 -1.07 5.32; H18 -0.41 -2.62 4.62; C19 -1.69 -0.98 4.02; H20 -2.29 -0.79 4.93; H21 -2.25 -1.75 3.45; Al(s) -0.97 -1.37 -0.04; Al(s) 0.97 1.37 -0.04; Ir(s) -1.69 1.21 -0.18; Ir(s) 1.69 -1.20 -0.18"}, "run_times": ["a search for a fragment's poses with the learned potential PET-MAD (85 atoms): 445 s on 16 vCPUs (AMD EPYC).", "relaxations with a learned potential, and not DFT (85 atoms): 22 s on one shared H100.", "rev-vdW-DF2 relaxation of a slab, 3 runs (64 to 85 atoms): 18 to 242 s each on 16 vCPUs (AMD EPYC, Intel Xeon).", "rev-vdW-DF2 single point on a slab, with a search for lower electronic states, 3 runs (64 to 85 atoms): 13 to 413 s each on 16 vCPUs (AMD EPYC, Intel Xeon).", "r²SCAN+rVV10 single point on a slab, with a search for lower electronic states, 2 runs (64 to 85 atoms): 79 to 150 s each on 16 vCPUs (AMD EPYC, Intel Xeon).", "optB88-vdW single point on a slab, with a search for lower electronic states, 2 runs (64 to 85 atoms): 30 to 34 s each on 16 vCPUs (AMD EPYC).", "RPBE single point on a slab, with a search for lower electronic states, 2 runs (64 to 85 atoms): 19 to 105 s each on 16 vCPUs (AMD EPYC, Intel Xeon).", "rev-vdW-DF2 force constants of an adsorbate by finite differences in the DFT code, 4 runs (85 atoms): 467 to 1,404 s each on 16 vCPUs (Intel Xeon)."]}